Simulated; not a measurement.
{"formula": "Y2(CN2)3", "space_group": "C2/m", "property": "thermal expansion", "method": {"name": "the quasi-harmonic approximation to first order (Grüneisen's relation), by finite displacements in r²SCAN", "program": "The DFT code for the forces and stresses, with our own scripts for the phonons and their sums", "known_error": "In our test of r²SCAN on 31 insulators without moments, mostly simple and all bonded in three dimensions, the mean coefficient near 300 K was typically 9% from the measured one, and nine in ten were within 20%, while the seven whose axes were compared, all uniaxial, were typically 1 × 10⁻⁶/K off along an axis and 4 at worst, which a crystal that expands more may exceed."}, "notes": ["The phonons are frozen waves at 8 special wavevectors, in supercells of up to 44 atoms, with the crystal pulled and pushed by up to 0.8%.", "The modes and the stiffness are kept as at 0 K, so above 300 K a real crystal's coefficient usually rises further than these do.", "The full quasi-harmonic approximation, which lets the crystal soften as it swells and here, as a simplification, takes each frequency as a straight line in the strain, tends to overshoot in insulators.", "The listed modes are at the volume of 0 K, and their Grüneisen parameters are for pressure from all sides. A single mode's is less sure than a group's, above all at a low frequency.", "Left out are defects, melting and other changes of phase, and any anharmonicity beyond the modes' shift with strain.", "A mean coefficient is over the directions, and at one temperature unless a range is named. The bulk moduli are Reuss's bound. Those at 0 and 300 K are the static lattice's at those temperatures' volumes, so they have only the softening that comes from swelling. The modes are grouped by frequency, and their Grüneisen parameters are weighted by heat capacity. Those, the thermal pressures and any compliances are at the volume of 0 K with zero-point motion, and the mean coefficient is the thermal pressure over three times the modulus there.", "Wavevectors q are in the reciprocal axes of the conventional cell.", "The remaining notes are on the crystal's structure and ground state.", "The gap in r²SCAN is typically 20 to 30% too narrow, by our tests."], "caution": "Some of these results are doubtful; see the notes after them.", "structure": {"cell": {"a": 14.299, "b": 3.779, "c": 5.22, "beta": 95.95}, "sites": [["Y", "4i", 0.1342, 0, 0.5704], ["C", "2a", 0, 0, 0], ["C", "4i", 0.3284, 0, 0.9057], ["N", "4i", 0.0118, 0, 0.2354], ["N", "4i", 0.31, 0, 0.6682], ["N", "4i", 0.3434, 0, 0.1377]], "relaxed_in": "r²SCAN", "starting_structure": "a calculated one from the Materials Cloud three-dimensional crystals database, as copied in the data set Massive Atomic Diversity"}, "values": {"mean_linear_expansion_at_300_K_1e-6_per_K": 8.4, "expansion_by_axis_at_300_K_1e-6_per_K": {"a": 15.3, "b": 11.8, "c": -0.5}, "principal_expansions_at_300_K_1e-6_per_K": [-3.9, 11.8, 17.3], "mean_linear_expansion_by_temperature_1e-6_per_K": {"100 K": 3.6, "200 K": 7.1, "300 K": 8.4, "400 K": 8.9, "500 K": 9.2, "700 K": 9.5, "1000 K": 9.8, "1300 K": null}, "mean_linear_expansion_from_300_to_1000_K_1e-6_per_K": 9.3, "fully_quasi_harmonic_expansion_at_300_K_1e-6_per_K": 8.7, "mean_gruneisen_parameter_at_300_K": 1.12, "mean_frequency_by_third_of_the_modes_cm-1": {"lowest": 170, "middle": 348, "highest": 1241}, "gruneisen_parameter_by_third_of_the_modes": {"lowest": 1.0, "middle": 1.6, "highest": 0.0}, "part_of_mean_expansion_by_third_of_the_modes_1e-6_per_K": {"lowest": 3.6, "middle": 4.7, "highest": 0.0}, "thermal_pressure_at_300_K_MPa_per_K": 2.4, "zero_point_swelling_percent_of_volume": 0.74, "volume_at_300_K_Å3_per_atom": 12.9, "density_at_300_K_g_per_cm3": 3.49, "static_bulk_modulus_GPa": 96, "bulk_modulus_at_0_K_GPa": 94, "bulk_modulus_at_300_K_GPa": 92, "heat_capacity_at_constant_pressure_at_300_K_J_per_K_mol_atoms": 16.4, "specific_heat_at_300_K_J_per_g_K": 0.606, "calculated_wavevectors": [{"at": "q = (1/2, 0, 0)", "percent_of_zone": 12.5, "modes_as_cm-1_and_gruneisen_parameter": [[36, 1.1], [41, 0.4], [76, 1.8], [103, 1.2], [106, 1.1], [181, 0.13], [190, -0.57], [193, 1.4], [207, 2.12], [236, 1.45], [241, 1.41], [252, 2.81], [267, 1.66], [281, 1.66], [283, 2.12], [307, 1.36], [317, 1.95], [324, 1.94], [347, 1.48], [371, 1.5], [400, 1.06], [626, -0.18], [659, 0.02], [662, -0.03], [677, -0.14], [688, -0.09], [728, 0.07], [1324, 0.27], [1334, 0.29], [1353, 0.26], [2032, 0.29], [2076, 0.32], [2101, 0.31]]}, {"at": "q = (1/2, 0, −1/2)", "percent_of_zone": 12.5, "modes_as_cm-1_and_gruneisen_parameter": [[73, -0.7], [95, 1.1], [111, 0.9], [130, 0.1], [159, 1.1], [176, 1.27], [204, 1.59], [222, -0.4], [224, 1.09], [243, 0.94], [262, 2.02], [264, 1.69], [276, 2.19], [287, 2.5], [307, 1.72], [323, 1.47], [331, 2.12], [335, 1.3], [346, 1.3], [368, 1.06], [397, 1.33], [625, -0.18], [638, -0.17], [661, -0.03], [678, -0.13], [688, -0.08], [711, -0.04], [1316, 0.28], [1320, 0.28], [1344, 0.26], [2055, 0.31], [2130, 0.31], [2237, 0.3]]}, {"at": "q = (1/4, 1/4, 0)", "percent_of_zone": 12.5, "modes_as_cm-1_and_gruneisen_parameter": [[60, 0.2], [76, 0.8], [124, 1.3], [131, 0.7], [166, 0.9], [187, 1.26], [187, 0.16], [204, 1.71], [224, 1.42], [225, 1.28], [247, 1.13], [254, 2.05], [260, 2.14], [269, 2.04], [293, 1.71], [295, 1.9], [315, 1.81], [334, 1.61], [353, 1.75], [361, 1.35], [388, 1.29], [629, -0.17], [641, -0.14], [660, -0.05], [686, -0.1], [701, 0.03], [720, 0.03], [1324, 0.28], [1331, 0.29], [1352, 0.25], [2030, 0.27], [2073, 0.33], [2088, 0.32]]}, {"at": "q = (3/4, 1/4, 0)", "percent_of_zone": 12.5, "modes_as_cm-1_and_gruneisen_parameter": [[78, 0.8], [88, 0.9], [110, 0.7], [124, 0.8], [163, 1.4], [183, -0.09], [190, 1.59], [203, 1.13], [220, 1.73], [229, 1.93], [238, 1.41], [258, 1.69], [263, 1.9], [266, 2.09], [281, 1.27], [301, 2.01], [322, 1.88], [329, 1.72], [351, 1.63], [369, 1.47], [394, 1.17], [624, -0.2], [649, -0.12], [656, -0.06], [685, -0.07], [698, 0.0], [723, 0.05], [1323, 0.28], [1331, 0.29], [1352, 0.25], [2029, 0.28], [2078, 0.32], [2086, 0.33]]}, {"at": "q = (1/4, 1/4, −1/2)", "percent_of_zone": 12.5, "modes_as_cm-1_and_gruneisen_parameter": [[99, 0.5], [124, 0.2], [131, 1.1], [153, 0.6], [154, 1.2], [168, 1.2], [200, 0.93], [210, 1.02], [227, 1.21], [231, 0.94], [257, 2.05], [265, 1.79], [276, 2.0], [295, 2.1], [311, 1.93], [318, 1.58], [327, 1.72], [334, 1.48], [341, 1.37], [373, 1.09], [422, 1.25], [626, -0.17], [640, -0.15], [658, -0.06], [685, -0.09], [688, -0.08], [713, -0.03], [1317, 0.28], [1319, 0.28], [1342, 0.26], [2059, 0.29], [2088, 0.31], [2189, 0.29]]}, {"at": "q = (3/4, 1/4, −1/2)", "percent_of_zone": 12.5, "modes_as_cm-1_and_gruneisen_parameter": [[105, 0.0], [119, 0.7], [138, 1.1], [142, 1.2], [162, 1.4], [170, 0.68], [192, 0.77], [197, 1.01], [224, 1.36], [235, 1.13], [263, 2.1], [269, 2.42], [280, 1.3], [284, 1.91], [310, 1.98], [315, 1.49], [329, 1.46], [341, 1.49], [344, 1.35], [381, 1.3], [410, 1.32], [622, -0.21], [648, -0.11], [654, -0.08], [684, -0.09], [691, -0.07], [712, -0.03], [1316, 0.28], [1319, 0.28], [1342, 0.26], [2051, 0.31], [2121, 0.29], [2161, 0.29]]}, {"at": "q = (0, 1/2, 0)", "percent_of_zone": 12.5, "modes_as_cm-1_and_gruneisen_parameter": [[86, 0.7], [113, 0.9], [123, 0.2], [144, 0.6], [184, 0.16], [191, 1.28], [217, 1.86], [226, 1.6], [233, 1.71], [238, 1.85], [239, 1.46], [241, 2.0], [271, 1.57], [272, 1.84], [281, 1.23], [306, 1.82], [312, 1.82], [324, 1.59], [351, 1.85], [354, 1.54], [386, 1.3], [625, -0.19], [646, -0.13], [658, -0.06], [685, -0.1], [703, 0.02], [721, 0.03], [1326, 0.28], [1326, 0.28], [1351, 0.25], [2026, 0.26], [2078, 0.33], [2079, 0.33]]}, {"at": "q = (0, 1/2, 1/2)", "percent_of_zone": 12.5, "modes_as_cm-1_and_gruneisen_parameter": [[109, -0.4], [128, 1.2], [133, 0.0], [161, 0.9], [164, 0.3], [165, 1.1], [187, 1.58], [204, 1.36], [237, 1.39], [238, 2.04], [251, 1.85], [267, 2.13], [274, 2.14], [301, 1.47], [310, 1.91], [313, 1.28], [321, 1.69], [329, 1.67], [337, 1.17], [396, 1.31], [436, 1.18], [624, -0.2], [646, -0.13], [657, -0.06], [684, -0.11], [694, -0.05], [714, -0.02], [1318, 0.28], [1318, 0.28], [1340, 0.25], [2077, 0.29], [2082, 0.31], [2092, 0.27]]}]}, "ground_state": {"method": "r²SCAN", "program": "dft", "energy_above_hull_meV_per_atom": 0, "magnetic_order": "none"}, "notes_on_the_results": {"notes": ["As a check, a set that samples the zone more coarsely (4 special wavevectors, in supercells of up to 22 atoms) gives a mean coefficient of 8.4 × 10⁻⁶/K and a mean Grüneisen parameter of 1.12, both at 300 K. In one direction the two sets' coefficients differ by up to 0.8 × 10⁻⁶/K. Both sets were chosen from the lattice alone, since none of the learned potentials could guide the choice.", "By 1300 K its length in one direction has changed by over 1.7%, beyond which this first-order theory isn't trusted. At face value, and if the crystal stays solid, its mean coefficient is 9.9 × 10⁻⁶/K at 1300 K, which isn't counted as a result.", "In the coarser set of wavevectors, the Grüneisen parameters of the groups of modes differ by up to 0.01, and their mean frequencies by up to 1%.", "Modes with a negative Grüneisen parameter cancel 2% of what the rest adds to the mean coefficient. In the coarser set that share is 3%.", "In so low a symmetry the expansion's principal directions needn't be the cell's axes. That of the lowest coefficient lies at 72° to a, 90° to b and 24° to c, and that of the highest at 18° to a, 90° to b and 66° to c. At the rate that holds at 300 K, β changes by +0.79° for each 1000 K.", "In DFT the crystal has no imaginary mode at the wavevectors that were calculated for these numbers, at the volume that it has at rest. But in the learned potentials PET-OMAD, PET-MAD and PET-OMat, which relax the structure in place of DFT, the crystal has imaginary modes of 48i, 72i and 54i cm⁻¹ at rest or under a slight strain. None of the distortions that DFT tried, which a separate search in learned potentials chose and which were frozen in with nothing relaxed, lowers its energy by as much as 0.3 meV per atom. If it has a very soft mode after all, so few wavevectors miss what that adds.", "A separate calculation of its harmonic spectrum, by frozen waves, found no imaginary mode at its own wavevectors."]}, "run_times": {"this_property": ["The learned potential PET-OMAD, relaxation, and quasi-harmonic phonons in supercells (11-atom unit cell): 2.1 min on 4 vCPUs (AMD EPYC).", "The learned potential PET-MAD, relaxation, and quasi-harmonic phonons in supercells (11-atom unit cell): 3.0 min on 4 vCPUs (AMD EPYC).", "The learned potential PET-OMat, relaxation, and quasi-harmonic phonons in supercells (11-atom unit cell): 3.0 min on 4 vCPUs (AMD EPYC).", "The learned potential PET-MAD, search for soft phonons and shears in small supercells, with nothing relaxed (11-atom unit cell, 6 irreducible q-points): 57 s on 4 vCPUs (AMD EPYC).", "The learned potential PET-OMat, search for soft phonons and shears in small supercells, with nothing relaxed (11-atom unit cell, 6 irreducible q-points): 49 s on 4 vCPUs (AMD EPYC).", "r²SCAN single point, 1368 runs: from 7 s (11 atoms, 288 k-points) to 41 s (44 atoms, 36 k-points) on 16 vCPUs, summing to 5.9 h.", "r²SCAN single point, 52 runs (11 atoms, 162 k-points): 8 to 12 s each on 4 vCPUs (AMD EPYC), summing to 8.2 min.", "Together these used 96 vCPU-hours."]}}